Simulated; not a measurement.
{"formula": "Sr2CuTeS5", "space_group": "Cmc2_1", "property": "band gap and magnetic moments under pressure", "method": {"name": "r²SCAN, from cells of slightly less and more volume with the shape and atoms relaxed, at 0 K", "program": "dft", "known_error": "In our tests of r²SCAN on nine mostly stiff crystals without moments, the gap's dE/d ln V was on average 1.0 eV from the measured one and its dE/dP 7 meV per GPa, though a soft crystal's error per GPa can be many times that, and those tests say nothing of a magnet's slopes."}, "notes": ["The slopes leave out spin–orbit coupling, which can change them.", "The remaining notes are on the crystal's structure and ground state.", "r²SCAN can choose the wrong magnetic order, or give one to a crystal that really has none."], "caution": "Some of these results are doubtful; see the notes after them.", "structure": {"cell": {"a": 4.016, "b": 17.519, "c": 11.959}, "sites": [["Sr", "4a", 0, 0.1122, 0], ["Sr", "4a", 0, 0.1197, 0.3777], ["Cu", "4a", 0, 0.4734, 0.2407], ["Te", "4a", 0, 0.2081, 0.684], ["S", "4a", 0, 0.0317, 0.673], ["S", "4a", 0, 0.2882, 0.0321], ["S", "4a", 0, 0.2936, 0.3362], ["S", "4a", 0, 0.3482, 0.6875], ["S", "4a", 0, 0.4994, 0.9218]], "relaxed_in": "r²SCAN", "starting_structure": "a calculated one from the Alexandria database"}, "values": {"gap_slope_with_pressure_meV_per_GPa": null, "gap_slope_with_log_volume_eV": null, "least_direct_gap_slope_with_log_volume_eV": null, "log_moment_slope_with_log_volume": null, "hydrostatic_bulk_modulus_GPa": null}, "ground_state": {"method": "r²SCAN", "program": "dft", "energy_above_hull_meV_per_atom": 69, "band_gap_eV": 0.09, "band_gap_with_spin_orbit_eV": 0.09, "magnetic_order": "antiferromagnetic"}, "notes_on_the_results": {"notes": ["Under pressure the cell has a strain that costs next to nothing, so no slope is given.", "Its elastic constants didn't settle whether the structure is mechanically stable, and these results are for it with its symmetry kept.", "The remaining notes are on the crystal's structure and ground state.", "Only some starts reach its moments, and DFT often gives such a metal moments that the real one lacks, so this one's may not be real.", "The ground state's band edges weren't searched for again with spin–orbit coupling, so its gap with that may be too wide.", "In r²SCAN, a gap as narrow as this crystal's is often half the real one, or less."]}, "run_times": {"this_property": ["r²SCAN relaxation in a fixed cell, 5 runs (36 atoms, 108 k-points, spin-polarised): from 4.4 min (4 steps) to 12 min (13 steps) on 16 vCPUs (Intel Xeon), summing to 37 min."]}}